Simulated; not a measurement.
{"formula": "MgFe3Cr8O16", "space_group": "P-4m2", "property": "piezoelectric response", "method": {"name": "r²SCAN+U (U = 2.5 eV on Fe and 1 eV on Cr), from the Berry phases and stresses of strained cells, the Born charges and the vibrations at Γ, at 0 K, with those charges from Berry phases, and with the electronic permittivity in HSE06, in its magnetic order and averaged over that order's domains", "program": "dft", "known_error": "In our tests of r²SCAN on three crystals like wurtzite, d₃₃ was 2 to 20% from the measured one, and a soft crystal's coefficients, or those whose electrons' and atoms' parts largely cancel, can be much further off; none of those tests was on a magnet."}, "notes": ["Perturbation theory here doesn't take r²SCAN with spin, so the electronic permittivity, on which k² and g rest in part, is HSE06's. In our tests HSE06's electronic permittivity was 5% below the measured one in MnO, and 7 to 25% below PBEsol+U's in four oxides.", "But for a few atoms, the crystal's cell is nearly 2 copies of a smaller one. The smaller cell's bands and phonon branches are folded into this one's zone, so a gap may be direct, or a state or mode lie at Γ, only by that folding.", "The coefficients are the independent ones of one structural domain, in Voigt's notation, with x along a and y in the plane of a and b. e is for a held strain, and d for a free crystal. Both change sign in the inverted crystal.", "The remaining notes are on the crystal's structure and ground state.", "In our tests on oxides, the gap in r²SCAN with a U missed measured ones by 0.5 eV on average, and was about as often too wide as too narrow.", "r²SCAN+U can choose the wrong magnetic order, or give one to a crystal that really has none."], "caution": "The crystal's structure or ground state is in some doubt; see the notes after the results.", "structure": {"cell": {"a": 5.89, "c": 8.49}, "sites": [["Mg", "1a", 0, 0, 0], ["Fe", "1c", 0.5, 0.5, 0.5], ["Fe", "2g", 0, 0.5, 0.2517], ["Cr", "4j", 0.2498, 0, 0.3735], ["Cr", "4k", 0.249, 0.5, 0.8758], ["O", "4j", 0.227, 0, 0.6088], ["O", "4j", 0.2697, 0, 0.1375], ["O", "4k", 0.227, 0.5, 0.6409], ["O", "4k", 0.2722, 0.5, 0.1101]], "relaxed_in": "r²SCAN+U (U = 2.5 eV on Fe and 1 eV on Cr)", "starting_structure": "a calculated one from the Materials Project"}, "values": {"largest_longitudinal_e_C_per_m2": 0.09, "largest_longitudinal_d_pC_per_N": 0.5, "largest_shear_d_pC_per_N": 1.4, "size_of_hydrostatic_d_pC_per_N": 0.0, "largest_longitudinal_g_mV_m_per_N": 4.3, "largest_thickness_coupling_k2_percent": 0.0, "largest_shear_thickness_coupling_k2_percent": 0.1, "largest_clamped_film_e31f_C_per_m2": 0.14, "largest_harvesting_figure_GPa": 0.17, "e_C_per_m2": {"e15": -0.13, "e31": 0.03}, "d_pC_per_N": {"d15": -1.4, "d31": 0.1}, "elastic_constants_GPa": {"C11": 296, "C12": 113, "C13": 158, "C33": 281, "C44": 90.6, "C66": 39.4}}, "ground_state": {"method": "r²SCAN+U", "program": "dft", "energy_above_hull_meV_per_atom": 0, "magnetic_order": "ferrimagnetic", "kind_of_order_is_decided_in_this_method": false}, "notes_on_the_results": {"notes": ["The longitudinal e is largest in size along (x, y, z) = (0.82, 0.00, 0.58), at −0.09 C/m². Of that, +0.06 comes from the electrons with the atoms held, and −0.15 from the atoms' shifts, to which the vibration at 156 cm⁻¹ (73% Fe, 15% Cr and 12% O, by kinetic energy) gives −0.37.", "A plate's most nearly longitudinal thickness vibration has a coupling k² of under 0.1%, however the plate is cut. A shear thickness vibration's k² is up to 0.1%, with the normal along a. Its motion is along (x, y, z) = (0.00, 0.00, 1.00), with an e of 0.13 C/m² in size and a stiffness at zero field of 90.6 GPa. The static permittivity along that normal is 14.7.", "In a film that its substrate holds in the plane, the transverse coefficient e₃₁,f, which is the charge on its faces for a stretch in the plane, is up to 0.14 C/m² in size, with the film's normal along (x, y, z) = (0.77, 0.00, 0.64). With that normal, e₃₁,f is +0.14 C/m² for a stretch along (x, y, z) = (−0.64, 0.00, 0.77), against +0.03 for one across that. Of the +0.14, −0.06 comes from the electrons with the atoms held, and +0.20 from the atoms' shifts, to which the vibration at 156 cm⁻¹ (73% Fe, 15% Cr and 12% O, by kinetic energy) gives +0.51. The harvesting figure e₃₁,f²/ε is up to 0.17 GPa, with the normal along (x, y, z) = (0.74, 0.00, 0.67), where the film's relative permittivity is 12.2.", "In size, the largest longitudinal d is 0.5 pC/N, along (x, y, z) = (0.82, 0.00, 0.58). The largest voltage coefficient g of a plate with electrodes on its faces, which is d over the free crystal's permittivity, both along its normal, is 4.3 mV m/N, along (x, y, z) = (0.77, 0.00, 0.64). The largest shear coefficient of any cut is 1.4 pC/N in size, with the field along a, and the shear in a plane that contains the field. The crystal isn't polar, so an equal pressure on all sides gives no polarisation.", "For comparison, the crystal was relaxed again and calculated wholly in PBEsol, with a U of 2.8 eV on Cr and 3.5 eV on Fe. Its volume there is 0.7% smaller. Its gap on the k-mesh is then 1.85 eV. That gives a largest longitudinal e of 0.08 C/m² and d of 0.4 pC/N. That relaxation, and any run in PBEsol with phonons or Berry phases, count in this record's times, but not in its values.", "The remaining notes are on the crystal's structure and ground state.", "The magnetic order is undecided, since the states that were compared may fill their orbitals differently.", "In its magnetic order, a distortion strains the crystal by up to 0.3% and shifts atoms by up to 0.02 Å, which is averaged out in the structure that is given."]}, "run_times": {"this_property": ["r²SCAN+U finite-difference Γ-point phonons with their ground state (28 atoms, 72 k-points, spin-polarised): 62 min on 16 vCPUs (AMD EPYC).", "r²SCAN+U single point with Berry-phase polarisation, 36 runs (28 atoms, spin-polarised): from 34 s to 4.3 min (both of those: 100 k-points) on 16 vCPUs, summing to 46 min.", "r²SCAN+U single point with Berry-phase polarisation, 53 runs (28 atoms, spin-polarised): from 80 s to 15 min (both of those: 100 k-points) on 4 vCPUs, summing to 4.1 h.", "r²SCAN+U single point with Berry-phase polarisation, 7 runs (28 atoms, 100 k-points, spin-polarised): 6 s each on one H100 GPU, summing to 40 s.", "HSE06 single point (28 atoms, 18 k-points, spin-polarised): 6.3 min on 16 vCPUs (AMD EPYC).", "HSE06 DFPT permittivity and Born charges with their ground state (28 atoms, 18 k-points, further k-points of its own for the field's response, spin-polarised): 8.0 min on 32 vCPUs (AMD EPYC).", "PBEsol+U single point (28 atoms, 32 k-points, spin-polarised): 66 s on 4 vCPUs (Intel Xeon Platinum 8375C).", "PBEsol+U single point (28 atoms, 32 k-points, spin-polarised): 14 s on 16 vCPUs (AMD EPYC).", "PBEsol+U single point (28 atoms, 150 k-points, spin-polarised): 5 s on one H100 GPU.", "PBEsol+U search for the lowest filling of the orbitals (28 atoms, 8 k-points, spin-polarised, light settings): 1.7 min on 4 vCPUs (AMD EPYC 9R45).", "PBEsol+U relaxation (28 atoms, 32 k-points, spin-polarised, 5 steps): 41 s on 4 vCPUs (AMD EPYC 9R45).", "PBEsol+U single point with band energies (28 atoms, 150 k-points, bands at 78 k-points, spin-polarised): 44 s on 16 vCPUs (AMD EPYC).", "PBEsol+U single point with band energies (28 atoms, 150 k-points, bands at 21 k-points, spin-polarised): 2.0 min on 4 vCPUs (Intel Xeon 6975P-C).", "PBEsol+U single point with band energies (28 atoms, 150 k-points, bands at 10 k-points, spin-polarised): 5 s on one H100 GPU.", "PBEsol+U DFPT Γ-point phonons, permittivity and Born charges with their ground state (28 atoms, 72 k-points, further k-points of its own for the field's response, spin-polarised): 20 min on 16 vCPUs (AMD EPYC).", "PBEsol+U single point with Berry-phase polarisation, 9 runs (28 atoms, 144 k-points, spin-polarised): 2.4 to 15 min each on 4 vCPUs, summing to 48 min.", "Together these used 60 vCPU-hours and 50 s of an H100."]}}